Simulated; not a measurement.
{"formula": "Rb9O2", "space_group": "P2_1/m", "property": "magnetic ground state among collinear orders", "method": {"name": "r²SCAN+rVV10", "program": "dft", "known_error": "On metals with no moment on V to Ni or in an f shell in our tests, it told rightly whether a magnet has a net moment or is an antiferromagnet in 4 of 7, gave moments to 7 of 18 that have no magnetic order, and made weak magnets' moments several times too large. Its competing phases and elements may have used any of our builds. Put on one zero, their energies agreed within 0.13 meV per atom in nine of ten, but about one magnetic run in fifty ended in another state."}, "notes": ["The polarisation is averaged over about 0.1 eV.", "Without a U, r²SCAN+rVV10 can turn an insulating salt or complex with moments into a metal."], "caution": "Some of these results are doubtful; see the notes after them.", "values": {"magnetic_order": "ferromagnetic", "kind_of_order_is_decided_in_this_method": false, "net_moment_μB_per_formula_unit": 0.32, "magnetisation_T": 0.006, "spin_polarisation_at_fermi_level_percent": 9, "list_of_orders": [{"order": "parallel spins", "energy_meV_per_magnetic_atom": 0}, {"order": "no moments", "energy_meV_per_magnetic_atom": 9.1}]}, "structure": {"cell": {"a": 8.304, "b": 14.009, "c": 11.671, "beta": 105.3}, "sites": [["Rb", "2e", 0.0265, 0.25, 0.3908], ["Rb", "2e", 0.1536, 0.25, 0.986], ["Rb", "2e", 0.5633, 0.25, 0.6454], ["Rb", "4f", 0.0613, 0.6237, 0.3228], ["Rb", "4f", 0.2734, 0.611, 0.0506], ["Rb", "4f", 0.3914, 0.6107, 0.6428], ["O", "2e", 0.7775, 0.25, 0.4976], ["O", "2e", 0.8451, 0.25, 0.835]], "relaxed_in": "r²SCAN+rVV10", "starting_structure": "a measured one from the Crystallography Open Database"}, "ground_state": {"method": "r²SCAN+rVV10", "program": "dft", "energy_above_hull_meV_per_atom": 0}, "notes_on_the_results": {"notes": ["By their coarse meshes of k-points, the list's energies can be several meV off.", "The magnetic order is undecided, since no order with opposed spins was tried. The values are for parallel spins. The moment lies between the atoms. DFT often gives a metal weak moments that the real one lacks, so this one's may not be real.", "This is the lowest state found from two collinear starts. The list's distances and energies, per magnetic atom, are from rougher runs with fewer k-points, on the structure relaxed from parallel spins. With the two compared states relaxed and with the full k-points, the best other state lies 7.5 meV per magnetic atom higher. Most of the moment lies outside the spheres of the atoms that count as magnetic, so these energies aren't couplings between those atoms' spins. The atoms that count as magnetic here are 5/9 of the Rb and half of the O."]}}